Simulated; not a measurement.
{"formula": "Rb4KPd3F12", "space_group": "Im-3m", "property": "relaxed structure and formation energy", "method": {"name": "r²SCAN", "program": "dft", "known_error": "On oxides and halides in our tests, it missed measured formation enthalpies by 0.07 eV per atom and volumes by 1% on average. Its competing phases and elements may have used any of our builds. Put on one zero, their energies agreed within 0.13 meV per atom in nine of ten, but about one magnetic run in fifty ended in another state."}, "notes": ["A learned potential took the relaxation's first steps, and DFT finished it. No distortion of lower symmetry was looked for, except any that an order of spins or orbitals brings, so the crystal may be unstable against one.", "The hull is built from a list of measured and predicted phases of these elements, in the same method. Most of those were relaxed by a learned potential and then loosely by DFT, which in a few left the potential's cell as it was.", "In our tests the cohesive energies of 22 transition metals missed by 0.4 eV per atom on average, and a compound carries its elements' errors in proportion.", "The states at the Fermi level are averaged over about 0.1 eV.", "A label such as F1 counts that element's sites, in the structure's order.", "The formation energy is relative to bcc Rb, bcc K, fcc Pd (ferromagnetic in r²SCAN, unlike the real metal; the moments lower that metal by about 10 meV per Pd atom) and F₂ molecules.", "Our list of phases has no other structure of this formula, so none was compared.", "Without a U, r²SCAN can turn an insulating oxide or halide with moments into a metal.", "r²SCAN can give a metal moments that are too large, or that the real one lacks, and can choose the wrong order."], "structure": {"cell": {"a": 8.754}, "sites": [["Rb", "8c", 0.25, 0.25, 0.25], ["K", "2a", 0, 0, 0], ["Pd", "6b", 0, 0.5, 0.5], ["F", "12d", 0.25, 0, 0.5], ["F", "12e", 0.2732, 0, 0]], "relaxed_in": "r²SCAN", "before_relaxation": {"source": "a calculated one from the Alexandria database", "space_group": "Im-3m", "cell": {"a": 8.895}, "sites": [["Rb", "8c", 0.25, 0.25, 0.25], ["K", "2a", 0, 0, 0], ["Pd", "6b", 0, 0.5, 0.5], ["F", "12d", 0.25, 0, 0.5], ["F", "12e", 0.2755, 0, 0]]}}, "values": {"formation_energy_eV_per_atom": -2.277, "energy_above_hull_meV_per_atom": 35, "cohesive_energy_eV_per_atom": 3.61, "band_gap_eV": 0.0, "states_at_fermi_level_per_eV_per_atom": 0.34, "unenhanced_sommerfeld_coefficient_mJ_per_K2_per_mol_of_atoms": 0.79, "density_g_per_cm3": 4.6, "volume_Å3_per_atom": 16.77, "magnetic_order": "antiferromagnetic", "kind_of_order_is_decided_in_this_method": true, "net_moment_μB_per_formula_unit": 0.0, "dimensions_of_bonding": 3, "is_polar": false, "nearest_neighbours_Å": {"Pd–F": 1.99, "K–F": 2.39, "Rb–F": 3.09}, "neighbours": {"Rb": "12 F (6 at 3.09 and 6 at 3.10 Å) [RbF₁₂ cuboctahedron]", "K": "6 F at 2.39 Å [KF₆ octahedron]", "Pd": "6 F (2 at 1.99 and 4 at 2.19 Å)", "F1": "2 Pd at 2.19 Å (180° apart) and 4 Rb at 3.09 Å", "F2": "1 Pd at 1.99 Å, 1 K at 2.39 Å and 4 Rb at 3.10 Å"}, "shortest_distances_of_other_pairs_Å": {"Rb–K": 3.79, "Rb–Pd": 3.79}, "lowest_mixture_of_other_formulas": [{"formula": "Rb2PdF4", "space_group": "P4/mmm", "share_of_atoms": 0.35, "formation_energy_eV_per_atom": -2.378, "structure_is_from": "OQMD"}, {"formula": "RbPdF3", "space_group": "Pm-3m", "share_of_atoms": 0.25, "formation_energy_eV_per_atom": -2.143, "structure_is_from": "the Materials Project"}, {"formula": "Rb2PdF6", "space_group": "Fm-3m", "share_of_atoms": 0.225, "formation_energy_eV_per_atom": -2.34, "structure_is_from": "the Materials Project"}, {"formula": "K2PdF4", "space_group": "C2/m", "share_of_atoms": 0.175, "formation_energy_eV_per_atom": -2.387, "structure_is_from": "the Materials Project"}], "energy_above_that_mixture_meV_per_atom": 35}, "notes_on_the_results": {"notes": ["Through its 6 F, Pd shares corners with 4 Pd (Pd–F–Pd 180°). That count leaves out Rb and K.", "Its Fermi level lies about 0.5 eV above a gap of about 0.4 eV, with 4 electrons between them for every 40 atoms, and about 0.3 eV below a gap of about 0.6 eV, with 2 holes between them for every 40 atoms."]}, "run_times": {"relaxation_and_ground_state": ["The learned potential PET-MAD, first guess at the structure, which DFT may not use (20 atoms): 8 s on 4 vCPUs (AMD EPYC).", "r²SCAN single point, 7 runs: from 13 s (20 atoms, 4×4×4 k-mesh, light settings) to 43 s (20 atoms, 4×4×4 k-mesh, spin-polarised, light settings) on 4 vCPUs (Intel Xeon), summing to 2.9 min.", "r²SCAN single point, 11 runs (spin-polarised): from 9 s (40 atoms, 3×3×3 k-mesh, light settings) to 45 s (20 atoms, 7×7×7 k-mesh) on 16 vCPUs (Intel Xeon), summing to 4.4 min.", "r²SCAN relaxation, 5 runs (spin-polarised): from 13 s (20 atoms, 5×5×5 k-mesh, 4 steps) to 41 s (20 atoms, 256 k-points, 6 steps) on 16 vCPUs (Intel Xeon), summing to 2.4 min.", "r²SCAN single point with band energies (40 atoms, 128 k-points, bands at 36 k-points, spin-polarised): 94 s on 16 vCPUs (Intel Xeon).", "Together these used 2.4 vCPU-hours."]}}